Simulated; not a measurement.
{"formula": "Rb3Bi2PuS6", "space_group": "C2/m", "property": "orbital make-up of the electronic states", "method": {"name": "r²SCAN+rVV10, with Löwdin's projections of the states", "program": "our DFT code", "known_error": "In our tests on 61 crystals, our DFT code and VASP agreed within 0.05 eV on a centre and 1 point on a share nine times in ten, but another choice of orbitals often changes a share by 10 to 60% of itself, and typically moves a centre by 0.1 eV, or by 0.3 for an early metal's d and 0.7 for a metal's p."}, "notes": ["Our DFT code projects the states on free atoms' orbitals, made orthogonal by Löwdin's method, and our own script averages over energy, so counts and shares are approximate.", "A shell's centre is the mean energy of the middle 80% of its filled states, over all its element's atoms, and its marks are the means around their 10% and 90% points. Its count includes its share of the bonds, so a formally empty shell has one too.", "Energies are from the valence-band top, and states are counted down to −12 eV, or −17 for Rb 4p, Bi 6s, Bi 6p, Pu 6d and S 3p. A shell may have gaps between its marks, so its centre is a mean and needn't be a level. Weight in a distant band can pull a mark far out, and the centre too.", "In reality the 5f states of Pu are much changed by spin–orbit coupling and by correlation, which are left out, so their figures are only a rough guide.", "The shares of the highest filled and the lowest empty state are means over any states that are degenerate with them. Those within 0.3 eV can differ, since a flatter band nearby can outweigh that state.", "The rest of the states lies in shells that aren't named, such as most elements' outer s, or in no orbital, as between the atoms. Most metals' empty p shells aren't projected on, so their neighbours' counts and shares take in part of that weight.", "The d shell of Pu is wide enough to take in part of the neighbours' states, so its weight in the filled states can be too high.", "These states are calculated without spin–orbit coupling, which would split Bi 6p and Rb 4p.", "The remaining notes are on the crystal's structure and ground state.", "A partly filled 5f shell has several states in r²SCAN, and a calculation can end in one that is up to 0.1 eV per atom above the lowest, with another gap and another ranking of the magnetic orders.", "r²SCAN puts the filled 5f levels of plutonium too high and the empty ones too low, so the real gap may be much wider than r²SCAN's.", "The ground state's two gaps alone don't show whether spin–orbit coupling has inverted the bands.", "With spin–orbit coupling a gap in r²SCAN+rVV10 is usually too narrow, unless the bands are inverted, so it needn't be nearer the real one than the gap without.", "r²SCAN+rVV10 can choose the wrong magnetic order, or give one to a crystal that really has none."], "caution": "The crystal's structure or ground state is in some doubt; see the notes after the results.", "values": {"filled_shells": {"Rb 4p": {"electrons_per_atom": 6.0, "centre_eV": -11.47, "lower_mark_eV": -11.9, "upper_mark_eV": -11.3}, "Bi 6s": {"electrons_per_atom": 2.0, "centre_eV": -10.48, "lower_mark_eV": -13.9, "upper_mark_eV": -3.1}, "Bi 6p": {"electrons_per_atom": 2.1, "centre_eV": null, "lower_mark_eV": null, "upper_mark_eV": -3.2}, "Pu 6d": {"electrons_per_atom": 2.0, "centre_eV": null, "lower_mark_eV": null, "upper_mark_eV": -1.8}, "Pu 5f": {"electrons_per_atom": 5.3, "centre_eV": -0.56, "lower_mark_eV": -2.0, "upper_mark_eV": 0.0}, "S 3p": {"electrons_per_atom": 4.8, "centre_eV": -2.73, "lower_mark_eV": -4.5, "upper_mark_eV": -1.7}}, "shares_within_0.3_eV_of_the_valence_band_top_percent": {"Pu 5f": 93, "S 3p": 5, "Bi 6p": 1, "the rest": 1}, "shares_within_0.3_eV_of_the_conduction_band_bottom_percent": {"Pu 5f": 86, "S 3p": 9, "Bi 6p": 2, "the rest": 3}, "shares_of_the_highest_filled_state_percent": {"Pu 5f": 98, "S 3p": 1}, "shares_of_the_lowest_empty_state_percent": {"Pu 5f": 83, "S 3p": 9, "Bi 6p": 5, "the rest": 3}}, "structure": {"cell": {"a": 7.202, "b": 12.442, "c": 7.979, "beta": 107.58}, "sites": [["Rb", "2a", 0, 0, 0], ["Rb", "4g", 0, 0.3312, 0], ["Bi", "4h", 0, 0.1665, 0.5], ["Pu", "2d", 0, 0.5, 0.5], ["S", "4i", 0.2354, 0, 0.702], ["S", "8j", 0.2322, 0.3348, 0.6995]], "relaxed_in": "r²SCAN+rVV10", "starting_structure": "a calculated one from the Alexandria database"}, "ground_state": {"method": "r²SCAN+rVV10", "program": "our DFT code", "energy_above_hull_meV_per_atom": 0, "magnetic_order": "antiferromagnetic"}, "notes_on_the_results": {"notes": ["Part of Bi 6p lies far down, among the s bands, which pull its lower mark down to −12.1 eV, and can pull its centre too, which comes out at −4.83 eV, so neither is given as a value.", "Part of Pu 6d lies far down, among the s bands, which pull its lower mark down to −13.1 eV, and can pull its centre too, which comes out at −5.51 eV, so neither is given as a value.", "The highest energy at which Rb 4p holds most of the states is −11.06 eV, with no empty range between that and the next filled states.", "The remaining notes are on the crystal's structure and ground state.", "The ground state's moments on plutonium are the spins alone, without the orbital moments that spin–orbit coupling brings. The real moments on plutonium, and their order, may be quite different, or they may vanish."]}, "run_times": {"this_property": ["Our DFT code, r²SCAN+rVV10 single point with density of states (24 atoms, 48 k-points, 320-point k-mesh for the density of states, spin-polarised): 6.5 min on 16 vCPUs (Intel Xeon)."]}}